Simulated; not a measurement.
{"formula": "KPbCeBr6", "space_group": "P-31c", "property": "relaxed structure and formation energy", "method": {"name": "r²SCAN+U (U = 1 eV on Ce)", "program": "dft", "known_error": "On oxides and halides of Ce and uranium in our tests, it missed measured formation enthalpies by 0.04 eV per atom on average."}, "notes": ["A learned potential took the relaxation's first steps, and DFT finished it. No distortion of lower symmetry was looked for, except any that an order of spins or orbitals brings, so the crystal may be unstable against one.", "The values with spin–orbit coupling rest on a further run, with no atom moved and the spins started along c. All the others leave it out. Without spin–orbit coupling, the formation energy of a compound of Pb or Bi is probably too low.", "The hull is built from a list of measured and predicted phases of these elements, in the same method. Most of those were relaxed by a learned potential and then loosely by DFT, which in a few left the potential's cell as it was.", "The energies of the metals with a U, and of O₂, F₂ and Cl₂, each have a shift that is fitted to measured formation enthalpies.", "The formation energy is relative to bcc K, fcc Pb, Ce's fitted energy and solid Br₂.", "Our list of phases has no other structure of this formula, so none was compared.", "The electrons with a U may settle in several states, and this is the lowest that a search found in this cell. The moment on Ce is the spin alone, without the orbital moment, which opposes the spin and is usually larger.", "The formation energy isn't corrected for spin–orbit coupling.", "In our tests on UO₂, CeO₂ and CeF₃, the gap in r²SCAN+U was about 1 to 3 eV too narrow (against the measured gaps in Chen and Kaltsoyannis, J. Phys. Chem. C 126, 11426, 2022; Lukens et al., Chemical Science, 2023; and Itoh et al., Journal of Luminescence, 2009).", "r²SCAN+U can choose the wrong magnetic order, or give one to a crystal that really has none."], "caution": "Some of these results are doubtful; see the notes after them.", "structure": {"cell": {"a": 7.718, "c": 13.888}, "sites": [["K", "2b", 0, 0, 0], ["Pb", "2c", "1/3", "2/3", 0.25], ["Ce", "2d", "2/3", "1/3", 0.25], ["Br", "12i", 0.0107, 0.3662, 0.6301]], "relaxed_in": "r²SCAN+U (U = 1 eV on Ce)", "before_relaxation": {"source": "a calculated one from the Alexandria database", "space_group": "P-31c", "cell": {"a": 7.772, "c": 14.233}, "sites": [["K", "2b", 0, 0, 0], ["Pb", "2c", "1/3", "2/3", 0.25], ["Ce", "2d", "2/3", "1/3", 0.25], ["Br", "12i", 0.0124, 0.3684, 0.6327]]}}, "values": {"formation_energy_eV_per_atom": -1.796, "energy_above_hull_meV_per_atom": 20, "band_gap_eV": 2.16, "gap_is_direct": true, "least_direct_gap_eV": 2.16, "density_g_per_cm3": 4.01, "volume_Å3_per_atom": 39.8, "magnetic_order": "ferromagnetic", "kind_of_order_is_decided_in_this_method": false, "net_moment_μB_per_formula_unit": 1.0, "band_gap_with_spin_orbit_eV": 2.07, "dimensions_of_bonding": 3, "is_polar": false, "nearest_neighbours_Å": {"Ce–Br": 2.93, "Pb–Br": 3.04, "K–Br": 3.32}, "neighbours": {"K": "6 Br at 3.32 Å [KBr₆ octahedron, angles 87 to 93°]", "Pb": "6 Br at 3.04 Å [PbBr₆ octahedron, angles 82 to 94°]", "Ce": "6 Br at 2.93 Å [CeBr₆ octahedron, angles 85 to 93°]", "Br": "1 Ce at 2.93 Å, 1 Pb at 3.04 Å and 1 K at 3.32 Å"}, "lowest_mixture_of_other_formulas": [{"formula": "K2CeBr5", "space_group": "Pnma", "share_of_atoms": 0.444, "formation_energy_eV_per_atom": -2.16, "structure_is_from": "the Materials Project"}, {"formula": "PbBr2", "space_group": "C2/c", "share_of_atoms": 0.333, "formation_energy_eV_per_atom": -1.07, "structure_is_from": "our own calculations"}, {"formula": "CeBr3", "space_group": "P6_3/m", "share_of_atoms": 0.222, "formation_energy_eV_per_atom": -2.246, "structure_is_from": "the Materials Project"}], "energy_above_that_mixture_meV_per_atom": 20}, "notes_on_the_results": {"notes": ["Through its 6 Br, Pb shares edges with 3 Ce. Through its 6 Br, Ce shares edges with 3 Pb. That count leaves out K.", "The PbBr₂ in the mixture lies 8 meV per atom below a measured form, which is in space group Pnma (COD 9009196).", "The magnetic order is undecided, since the lowest states are too close to rank with confidence. The spins lie 7.7 Å or more apart and hardly couple, so they would be paramagnetic at all but the lowest temperatures.", "Occupations of the f shells' natural orbitals, out of 1 for each spin, with U = 1 eV on Ce: Ce, majority 1.00, 0.04, 0.03 × 2, 0.01 × 3 and minority 0.02 × 3, 0.01 × 3, 0.00.", "The band gap is direct, at M. Both edges of the gap belong to the majority spin."]}, "run_times": {"relaxation_and_ground_state": ["The learned potential PET-MAD, first guess at the structure, which DFT may not use (18 atoms): 16 s on 4 vCPUs (AMD EPYC).", "r²SCAN+U single point, 8 runs (18 atoms): from 40 s (12 k-points, spin-polarised, light settings) to 2.3 min (18 k-points, spin-polarised) on 4 vCPUs (Intel Xeon), summing to 10 min.", "r²SCAN+U single point, 4 runs (36 atoms, spin-polarised, light settings): from 29 s (9 k-points) to 64 s (16 k-points) on 16 vCPUs (Intel Xeon), summing to 3.4 min.", "r²SCAN+U search for the lowest filling of the orbitals, 2 runs (18 atoms, 2×2×2 k-mesh, spin-polarised, light settings): 37 to 61 s each on 4 vCPUs (Intel Xeon).", "r²SCAN+U relaxation, 3 runs (18 atoms, spin-polarised): from 54 s (75 k-points, 2 steps) to 2.2 min (18 k-points, 7 steps) on 16 vCPUs (Intel Xeon), summing to 4.5 min.", "r²SCAN+U single point with band energies, 3 runs (18 atoms, spin-polarised): from 39 s (12 k-points, bands at 13 k-points) to 49 s (75 k-points, bands at 19 k-points) on 16 vCPUs (Intel Xeon), summing to 2.2 min.", "r²SCAN+U+SOC single point with band energies (18 atoms, 12 k-points, bands at 13 k-points): 4.0 min on 16 vCPUs (Intel Xeon).", "Together these used 4.5 vCPU-hours."]}}